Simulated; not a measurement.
{"formula": "U2ClF6", "space_group": "C2/m", "property": "electric field gradients and quadrupole couplings", "method": {"name": "r²SCAN+U (U = 1 eV on uranium)", "program": "dft", "known_error": "In our tests on 74 crystals, none a known magnet or with a U, 83 quadrupole couplings lay typically 10% from the measured ones, but small ones can be far off, and in four salts with nearly degenerate d orbitals Fe's Mössbauer splittings were mostly 1.6 to 3 times too large."}, "notes": ["The gradients are for atoms at rest. Vzz is the tensor's principal value of largest size. A coupling is the size of eQVzz/h, for the isotope's tabulated quadrupole moment Q (Stone, IAEA, INDC(NDS)-0833, 2021). A site's number counts its element's sites in the structure's order.", "Spin–orbit coupling is left out, which can move the gradients at and beside U. In our tests it moved some heavy elements' by next to nothing, and Bi's in Bi₂Se₃ by over half.", "The gradients are those of the magnetic state, whose order, uneven filling of the orbitals or slight distortion can give a site a gradient or an asymmetry that the structure's symmetry forbids. Where it makes a site's atoms differ, the largest is given. An NQR line leaves out the hyperfine field of that order, which would split it.", "The remaining notes are on the crystal's structure and ground state.", "The ground state's moments on uranium are the spins alone, without the orbital moments that spin–orbit coupling brings. The real moments on uranium, and their order, may be quite different, or they may vanish.", "In our tests on UO₂, CeO₂ and CeF₃, the gap in r²SCAN+U was about 1 to 3 eV too narrow (against the measured gaps in Chen and Kaltsoyannis, J. Phys. Chem. C 126, 11426, 2022; Lukens et al., Chemical Science, 2023; and Itoh et al., Journal of Luminescence, 2009).", "r²SCAN+U can choose the wrong magnetic order, or give one to a crystal that really has none."], "caution": "Some of these results are doubtful; see the notes after them.", "values": {"sites": {"U": {"Vzz_1e21_V_per_m2": null}, "Cl": {"Vzz_1e21_V_per_m2": 9.42, "asymmetry": 0.44, "Vzz_axis": "along b (towards a neighbouring U)", "isotope": "35Cl", "quadrupole_coupling_size_MHz": 18.6, "highest_NQR_line_MHz": 9.6}, "F1": {"Vzz_1e21_V_per_m2": 4.16, "asymmetry": 0.14}, "F2": {"Vzz_1e21_V_per_m2": -3.15, "asymmetry": 0.21}}}, "structure": {"cell": {"a": 8.323, "b": 9.424, "c": 4.189, "beta": 118.75}, "sites": [["U", "4g", 0, 0.2912, 0], ["Cl", "2a", 0, 0, 0], ["F", "4i", 0.3355, 0, 0.8045], ["F", "8j", 0.1671, 0.2828, 0.6715]], "relaxed_in": "r²SCAN+U (U = 1 eV on uranium)", "starting_structure": "a calculated one from the Alexandria database"}, "ground_state": {"method": "r²SCAN+U", "program": "dft", "energy_above_hull_meV_per_atom": 28, "magnetic_order": "ferromagnetic", "kind_of_order_is_decided_in_this_method": false}, "notes_on_the_results": {"notes": ["In 10²¹ V/m², Vzz comes out as −14.0 (asymmetry 0.86) at U. That isn't given as a value, since the f shell may be partly filled, and this calculation can't be relied on for which of its orbitals are filled.", "By Löwdin's projections, Cl's p orbital along the axis of Vzz holds 1.67 electrons, and the two across it 1.85 each on average. These counts move charge from anions to cations, so they compare only between sites with like neighbours, and to about 0.03 electron. In our tests an imbalance of under 0.2 electron followed the gradient poorly.", "Where the asymmetry is near 1, Vzz's sign and axis say little.", "The remaining notes are on the crystal's structure and ground state.", "The crystal's relaxation began in space group Immm with 9 atoms in the primitive cell, and didn't keep that symmetry.", "The magnetic order is undecided, since the lowest states are too close to rank with confidence.", "The electrons with a U may settle in several states, and this is the lowest that a search found in this cell. An order of f orbitals can distort a crystal far more here than it really does."]}, "run_times": {"this_property": ["r²SCAN+U single point with electric field gradients, 2 runs (9 atoms, spin-polarised): 3.8 min (2,880 k-points) and 4.2 min (1,500 k-points) on 16 vCPUs (Intel Xeon).", "r²SCAN+U single point (9 atoms, 720 k-points, spin-polarised): 2.2 min on 16 vCPUs (Intel Xeon).", "Together these used 2.7 vCPU-hours."]}}